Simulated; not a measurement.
{"film": "amorphous In–W oxide (In:W = 14:1)", "defect": "one added H", "series": "Added H atoms in amorphous In–W oxide (In:W = 14:1), from site to site", "method": "Plane-wave PAW DFT in our DFT code, at the one k-point (¼, ¼, ¼) and at the film's own fixed lattice. r²SCAN found the structures, with the middle of a smooth cutoff at 330 eV in the searches and then at 540 eV. HSE06, DD-PBE0 and HISS are single points at those structures, at 510 eV. DD-PBE0 has 1/ε∞ = 0.24 of exact exchange, by the film's calculated ε∞, and HISS is a double range-separated hybrid. An even number of electrons was relaxed without spin, and then tested for a lower magnetic state in r²SCAN, but in the hybrids' single points only at saddles with a narrow gap, and where W has about a fifth or more of r²SCAN's highest filled level. \"HSE06, relaxed\" is no single point, but has each structure converged again in HSE06. At each charge DFT relaxed starting structures about the site, and for a full shell that stayed there a learned potential proposed more. The lowest form at the site was taken, which needn't be the lowest in the cell. Where hops were searched, it then settled, step by step, into any lower minimum that it reaches with its electrons kept, either over less than 0.2 eV or, if that minimum is no hop away, by a way no higher than its lowest hop. Values are for the settled form unless they say otherwise. No search was made for single electrons on one or two W ions, which r²SCAN may not hold. H was searched throughout one sphere, of radius 3.5 Å about an O, so its forms lie at different places. At +1 it's a hydroxyl. At −1 it was searched as H⁻ on metal, and separately as a hydroxyl beside two electrons that metals trap within 4.2 Å of the H, and a level takes the lower of those in each method unless it says otherwise. That second search mostly began by drawing two metals together as the O between them made way, or by making room for a lone pair on any Sn, Sb or Ge. It had no learned potential, hops or settling, so how fast its form arises is unknown, and charge 0 wasn't started from it. A formation energy has the Fermi level at the conduction edge, counts O from ½O₂ and H from ½H₂ at rest, and has Kumagai and Oba's correction for a charge's images. A level (q/q′) is the Fermi level at which those charges tie. Levels are counted from the same method's conduction edge in the perfect cell, with its atoms at rest, so a negative one is in the gap and a positive one in the band. That edge is at Γ, from a 2×2×2 mesh. Electrons that spread over more than a quarter of the atoms are the band's, and give no value. Atoms' shares and charges, lengths and harmonic wavenumbers are r²SCAN's. A free energy adds the ideal gas and three modes for each atom that comes or goes, and no other change in the film's vibrations or edges. To see whether the glass itself had relaxed, each full shell's form was undone, with any missing O put back in the best of up to 25 holes. A form one hop away wasn't, and may include such a gain. It's the end of one of the lowest few hops, and others may end lower. A metal counts as bonded to O and to H within 2.65 and 2.45 Å for In and 2.55 and 2.25 Å for W. A bond to O is broken or made if it passes that by 0.15 Å on both sides. Coordinates are in Å from the O, the vacant site, the H or the middle of two H.", "film's_making": "The film is modelled by 6 cubic and periodic cells of 156 atoms, with no surface and no hydrogen of their own. They're fully oxidised (In at +3, W at +6), so no cation dopes them, and they have no carriers. A learned potential cooled each from a melt, at 30 K/ps from 1,900 to 700 K, at no pressure. Its cations began mixed at random, and cells so small can't show whether they would separate. 1 more of this film's cells was dropped for beginning to crystallise. r²SCAN relaxed the cells to zero pressure, though a cube keeps a shear stress, mostly of 1 to 2 GPa, and aged them: it put a vacancy (neutral, and +2) or a proton at each O, or a hydride beside each metal atom, relaxed, undid that and relaxed again, and kept forms that were over 0.04 eV lower with no O–O or metal–metal bond. A wider search can still find lower ones. A sputtered or ALD film isn't made so, and its structure may differ.", "known_errors": "A random sample of defects was repeated, across some tens of amorphous oxides of In or Sn with various other cations. At the same structures, 34 r²SCAN levels differed in VASP by 0.03 eV, and 70 formation energies by 0.05 (root mean squares; 2 and 4% of the gap). From each method's conduction edge, 136 levels lay on average 0.53 eV higher in r²SCAN than in the RPA with G₀W₀'s edge, and 0.38 higher in HSE06 (20 and 14% of G₀W₀'s gap). DD-PBE0's and HISS's differed from the RPA's by 2 and 4% of it (root mean squares), though their gaps are 19 and 23% wider. None of those was a one-electron level, or that of a hydroxyl's own search. At 16 sites in ten oxides with other cations than In, Ga and Zn, about 50% more starts were added to r²SCAN's search for a hydroxyl at −1. Fourteen kept their energy within 0.05 eV. One came out 0.09 eV higher, and one 0.74 lower, which lowers its level by about a third of r²SCAN's gap. The following tests are of the same methods in amorphous In–Ga–Zn oxides. At 34 sites r²SCAN's search was repeated with twice the effort and another seed. Of their 60 forms, 49 kept their energy within 0.05 eV. Seven came out lower, by up to 0.4 eV (about 30% of r²SCAN's gap), and four higher, by up to 0.75. Forms in five compositions were relaxed again in cells eight times as large, in r²SCAN at the lower cutoff and with no new search. Some bare vacancies then gave their electrons to the band, and fell by 0.4 to 1.5 eV (30% of r²SCAN's gap or more), so the small cell can hold forms that a film wouldn't. They were all three neutral ones whose filled level lay within 0.3 eV of the conduction edge, three of 13 from there to 0.7, and seven of nine at +1 within 0.6, but none of 13 deeper forms. With electrons kept at the defect, 39 levels moved by 0.05 eV (root mean square; 4% of that gap), and 81 formation energies by 0.06, but 20 others, in which more than five atoms move over 0.5 Å, by 0.18 (15%). Those tests were made before the hydroxyl was searched at −1. With about twice the starts its energy stayed within 0.05 eV at 17 of 24 sites, fell at six, by up to 0.3 eV (about 25% of r²SCAN's gap), and rose at one, by 0.4. A site then also starts from the whole cell's other minima, which lowered about one in eight, by a median of 0.3 eV and up to 1.2. Others may be missed by as much. In cells eight times as large, 20 forms with two electrons trapped beside one H were relaxed again too. Five of the nine whose filled level lay over r²SCAN's conduction edge or within 0.3 eV of it gave them to the band, but none of 11 deeper ones. With their electrons kept, their levels moved by 0.05 eV (root mean square; 3% of r²SCAN's gap). With the hydroxyl, 13 r²SCAN levels differed in VASP by 0.02 eV (2% of the gap), and 11 lay on average 0.57 eV over the RPA's, HSE06's 0.36 over, DD-PBE0's 0.04 under and HISS's 0.06 over (19, 12, 1 and 2% of G₀W₀'s gap). The correction for images puts its whole charge at the H, which by a model of two point charges lowers its level by about 0.02 eV.", "lab_check": "Nothing that this method gives for defects in this film has been checked against measurements. Against six measured amorphous oxides with Sn or Mg, HSE06's gaps were on average 31% too narrow, and HISS's and DD-PBE0's 12 and 15% off (root mean squares). What follows is of the same method in oxides of In, Ga and Zn alone. We found no measured thermodynamic level or formation energy of this defect in an amorphous film, so those and their trends with composition are unchecked. r²SCAN and HSE06 make H a shallow donor in crystalline ZnO, In₂O₃ and β-Ga₂O₃, as H or muonium is observed to be, while DD-PBE0 and HISS put its (+1/−1) level 0.3 eV under β-Ga₂O₃'s conduction edge. In dense amorphous InGaZnO₄ each method makes the lowest H⁺ stabler than the lowest H⁻ up to the conduction edge, in all eight cells, and in HSE06 no neutral atom was stable at any of 58 sites, as measured carriers and muons imply. A hydroxyl beside two trapped electrons, which was searched after that check, is stabler than the cell's lowest H⁺ at the edge in one of them in DD-PBE0 and HISS, and in none in r²SCAN or HSE06. With no bar set, H⁻'s filled level there (at the 50 or so sites where it stood out from the valence band) was on average 27% shallower in HSE06 than a measured state that grows with H but may be OH's, and 3 to 6% deeper in HISS and DD-PBE0. Five of hydrogen's harmonic wavenumbers in crystalline ZnO and In₂O₃ were 5.3% from measured ones in r²SCAN (root mean square, with the stretches' anharmonicity taken out), which just misses our bar of 5%. HSE06's gap of amorphous InGaZnO₄ is 21% under measured ones, and DD-PBE0's and HISS's are 8 to 9% over.", "cell": {"atoms": "In56 W4 O96", "side_Å": 12.72, "film's_density_g/cm³": 7.04}, "site": "cell 1, site 95, an O that was chosen at random, apart from its cell's others", "cell's_gap_eV": {"r²SCAN": 1.28, "HSE06": 2.22, "DD-PBE0": 2.82, "HISS": 3.15, "HSE06, relaxed": 2.28}, "calculated_static_permittivity_in_the_correction": 18.3, "charges": [{"charge": "+1", "starting_structures": "53, of which 12 went to another place or bonding", "hydrogen_is": "a hydroxyl", "hydrogen": [{"nearest_O_Å": 0.969, "next_O_Å": 2.36, "between_those_O_Å": 2.8, "nearest_O's_metals": "In at 2.23 Å (6 O), In at 2.23 Å (6 O), In at 2.31 Å (6 O)", "Bader_charge_e": 0.56}], "from_the_chosen_site_Å": 2.92, "film's_change": {"furthest_move": "In by 1.26 Å", "move_over_0.5_Å": "1 In and 1 O", "bonds_broken": "4 In–O", "bonds_made": "2 In–O"}, "atoms_within_3.5_Å_xyz": "H 0.00 0.00 0.00; O 0.76 0.28 0.53; O -1.87 1.22 0.75; O 0.08 -2.37 -0.42; In 1.82 -1.67 0.69; O 0.49 0.29 -2.51; In -0.16 1.52 2.14; In 2.13 1.00 -1.17; In -2.70 -0.65 0.82; O 2.56 -1.05 -1.23; In -1.69 -0.03 -2.62; O -2.72 -1.13 -1.15; O 1.19 2.78 -0.99; In -1.33 2.85 -0.66; In 0.98 -1.94 -2.41; O 2.43 -0.10 2.51", "H's_wavenumbers_cm⁻¹": [3695, 882, 698], "formation_energy_eV": {"r²SCAN": -0.91, "HSE06": -0.86, "DD-PBE0": -0.59, "HISS": -0.61, "HSE06, relaxed": -0.84}, "of_which_the_images'_correction_in_r²SCAN_eV": 0.06}, {"charge": "0", "searched_without": "any start from the hydroxyl beside trapped electrons, which with one electron may be a form too, and the lowest", "starting_structures": "3, of which 3 gave electrons to the conduction band", "no_form": "r²SCAN found none here, and the hybrids weren't tried."}, {"charge": "−1", "searched_as": "H⁻ on metal", "starting_structures": "45, of which 5 went to another place or bonding and 13 gave electrons to the conduction band", "hydrogen_is": "H on metal", "hydrogen": [{"nearest_O_Å": 2.295, "its_metals": "In at 1.85 Å (5 O), In at 2.00 Å (5 O), In at 2.44 Å (6 O)", "Bader_charge_e": -0.48}], "from_the_chosen_site_Å": 2.16, "film's_change": {"furthest_move": "O by 0.25 Å"}, "atoms_within_3.5_Å_xyz": "H 0.00 0.00 0.00; In -0.90 -0.43 -1.56; In -0.71 -1.10 1.51; O 1.43 -0.22 1.78; O 1.49 -0.20 -1.89; In -0.61 2.31 0.48; O -1.23 1.64 -1.35; O -1.26 0.83 2.06; O -1.99 -1.65 -0.05; In 2.61 0.45 -0.16; O 0.62 -2.76 0.84; O 1.91 2.31 0.13; In 1.71 -2.39 -1.34; O -0.30 -2.44 -2.12", "H's_wavenumbers_cm⁻¹": [1525, 1063, 687], "highest_filled_Kohn–Sham_level_with_over_8%_on_H,_where_near_or_over_the_valence_edge_eV": {"r²SCAN": -0.77, "HSE06": -1.49, "DD-PBE0": -2.09, "HISS": -2.24, "HSE06, relaxed": -1.57}, "formation_energy_eV": {"r²SCAN": 1.79, "HSE06": 1.64, "DD-PBE0": 1.37, "HISS": 1.24, "HSE06, relaxed": 1.6}, "of_which_the_images'_correction_in_r²SCAN_eV": 0.08, "a_lower_form_one_hop_away": {"hop": "H moves among the metals", "barrier_in_r²SCAN_eV": 1.22, "formation_energy_eV": {"r²SCAN": 1.47, "HSE06": 1.39, "DD-PBE0": 1.1, "HISS": 1.03, "HSE06, relaxed": 1.35}}, "to_add_for_a_free_energy_eV": {"for its H, against 0.05 bar of H₂": {"100 °C": 0.32}}}, {"charge": "−1", "searched_as": "a hydroxyl beside two trapped electrons", "starting_structures": "95, of which 61 gave electrons to the conduction band, 6 went to another place or bonding and 5 trapped their charge elsewhere in the film", "hydrogen_is": "a hydroxyl", "hydrogen": [{"nearest_O_Å": 0.97, "next_O_Å": 2.35, "between_those_O_Å": 2.87, "nearest_O's_metals": "In at 2.20 Å (6 O), In at 2.26 Å (6 O), In at 2.31 Å (6 O)", "Bader_charge_e": 0.56}], "trapped_electrons": {"of_the_highest_filled_level": "In with 3 O has 18% (and gains 0.63 e), In with 4 O has 13% (and gains 0.45 e)", "closest_of_those_metals": "In–In at 2.98 Å, against 3.35 in the perfect film"}, "from_the_chosen_site_Å": 2.92, "film's_change": {"furthest_move": "O by 2.31 Å", "move_over_0.5_Å": "3 O and 3 In", "bonds_broken": "9 In–O", "bonds_made": "6 In–O"}, "atoms_within_3.5_Å_xyz": "H 0.00 0.00 0.00; O 0.73 0.35 0.54; O 0.15 -2.32 -0.35; O -1.99 1.35 0.74; O 0.54 0.28 -2.44; In 1.87 -1.59 0.74; In -0.21 1.60 2.08; In 2.14 1.06 -1.15; In -1.76 -0.09 -2.16; In -2.74 -0.65 0.60; O 2.58 -1.00 -1.17; In 1.01 -1.88 -2.38; In -1.46 2.91 -0.77; O 1.31 2.89 -1.07; O 2.42 -0.04 2.51", "H's_wavenumbers_cm⁻¹": [3647, 902, 677], "trapped_electrons'_Kohn–Sham_level_eV": {"r²SCAN": -0.51, "HSE06": -1.04, "DD-PBE0": -1.63, "HISS": -1.59, "HSE06, relaxed": -1.1}, "formation_energy_eV": {"r²SCAN": 1.13, "HSE06": 0.94, "DD-PBE0": 0.65, "HISS": 0.71, "HSE06, relaxed": 0.91}, "of_which_the_images'_correction_in_r²SCAN_eV": 0.04, "relaxed_at_+1,_in_r²SCAN_at_the_lower_cutoff": {"over_the_form_given_at_+1_eV": 0.77, "film's_furthest_atom_from_its_first_place_Å": 2.27}}], "level_(+1/−1)_from_the_conduction_edge_eV": {"r²SCAN": 1.02, "HSE06": 0.9, "DD-PBE0": 0.62, "HISS": 0.66, "HSE06, relaxed": 0.87}, "that_level_with_each_form_at_−1_eV": {"searched as H⁻ on metal": {"r²SCAN": 1.35, "HSE06": 1.25, "DD-PBE0": 0.98, "HISS": 0.92, "HSE06, relaxed": 1.22}, "searched as a hydroxyl beside two trapped electrons": {"r²SCAN": 1.02, "HSE06": 0.9, "DD-PBE0": 0.62, "HISS": 0.66, "HSE06, relaxed": 0.87}}, "that_level_with_the_lower_forms_one_hop_away_eV": {"r²SCAN": 1.02, "HSE06": 0.9, "DD-PBE0": 0.62, "HISS": 0.66, "HSE06, relaxed": 0.87}, "stable_charge_at_the_conduction_edge,_before_any_hop": {"r²SCAN": "+1", "HSE06": "+1", "DD-PBE0": "+1", "HISS": "+1", "HSE06, relaxed": "+1"}, "those_methods_agree_on_it": true, "repeats": [{"method": "Exact exchange with RPA correlation in our DFT code, on r²SCAN's orbitals, with a screening cutoff of 200 eV and at the same k-point and structures. The program warns of so coarse a mesh, but in one InGaZnO₄ cell a 2×2×2 one moved a level and two barriers by under 0.01 eV (about 1% of a barrier). The gap and the edge are G₀W₀'s, on r²SCAN, with a 2×2×2 mesh and a screening cutoff of 100 eV, and the images' correction is r²SCAN's.", "cell's_gap_eV": 2.37, "level_(+1/−1)_with_the_first_form_at_−1,_from_the_conduction_edge_eV": 0.87}], "notes": ["At charge +1, the film doesn't go back once the defect is undone, but in r²SCAN stays 0.12 eV over where it began.", "In the second form at −1, the film doesn't go back once the defect is undone, but in r²SCAN stays 1.19 eV over where it began."], "note_on_the_runs": "A run of rough relaxations has up to four, with the time of all and the steps of the longest.", "run_times": ["rough r²SCAN relaxations of a search, in our DFT code, 59 runs (156 to 157 atoms): 66 to 4,699 s each on 4 vCPUs (AMD EPYC, AMD EPYC 9755, Intel Xeon).", "relaxations with a learned potential, and not DFT, 2 runs (157 atoms): 6 to 7 s each on one shared H100.", "r²SCAN relaxation and single point, in our DFT code, 6 runs (156 to 157 atoms): 214 to 855 s each on 8 vCPUs (AMD EPYC, Intel Xeon).", "single points in HSE06, DD-PBE0, HISS, with the search for lower states, in our DFT code, 3 runs (157 atoms): 42 to 65 s each on one H100.", "HSE06 relaxation and single point, in our DFT code, 3 runs (157 atoms): 24 to 34 s each on one H100.", "r²SCAN force constants by finite differences, in our DFT code, 3 runs (157 atoms): 530 to 715 s each on 8 vCPUs (Intel Xeon).", "the molecule H₂ in each method, in our DFT code (2 atoms): 312 s on 8 vCPUs (Intel Xeon).", "single point with r²SCAN, then GW, in our DFT code (156 atoms): 58 s on one H100.", "single point with r²SCAN, then the RPA, in our DFT code, 2 runs (157 atoms): 88 s each on one H100.", "single points in HSE06, DD-PBE0, HISS, with the search for lower states, in our DFT code (156 atoms): 1,553 s on 16 vCPUs (AMD EPYC 9755).", "HSE06 relaxation and single point, in our DFT code (156 atoms): 890 s on 16 vCPUs (AMD EPYC 9755).", "single points in r²SCAN, HSE06, DD-PBE0, HISS, with the search for lower states, in our DFT code (156 atoms): 4,052 s on 32 vCPUs (Intel Xeon).", "single points in HSE06, with the search for lower states, in our DFT code (156 atoms): 36 s on one H100."]}